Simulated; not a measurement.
{"material": "amorphous Ti₃₈Zr₃₃Nb₂₉ oxide", "nominal_atomic_percent": {"Nb": 9.22, "O": 68.2, "Ti": 12.08, "Zr": 10.49}, "how_its_cells_were_made": "The learned potential PET-MAD-S 1.6 cooled 6 melts of about 100 atoms (starting temperature 3500 to 4200 K) at 78 to 93 K/ps, with its pressure corrected to DFT's, to 45% of their starting temperature, and then to 300 K in a few ps. VASP, in r²SCAN+rVV10 without spin, then relaxed each glass's atoms and volume at 0 K. Springs kept the hot anions from pairing. So fast a quench leaves more disorder than a real glass has, and the composition may really crystallise or unmix.", "cell": "Number 4 of 6. One cell's values scatter about the glass's.", "atoms_in_the_cell": {"Nb": 8, "O": 66, "Ti": 12, "Zr": 11}, "structure": {"method": "A learned potential's quench, last relaxed in r²SCAN+rVV10 by our DFT code.", "cubic_cell_side_angstrom": 10.661, "positions_angstrom": {"Nb": [[7.94, 6.34, 6.65], [1.84, 5.04, 1.17], [0.38, 9.97, 3.26], [6.42, 2.13, 10.19], [8.83, 6.1, 9.77], [3.94, 1.71, 4.31], [8.38, 3.31, 6.96], [2.8, 3.77, 7.03]], "O": [[8.77, 7.39, 7.99], [3.82, 8.06, 0.59], [0.98, 3.54, 2.0], [4.94, 1.8, 6.09], [0.06, 1.77, 0.08], [1.8, 8.89, 4.12], [5.23, 0.87, 9.46], [0.97, 7.88, 6.99], [6.0, 7.0, 7.11], [9.19, 5.13, 0.72], [9.47, 8.98, 3.53], [8.91, 4.63, 8.74], [8.1, 0.69, 4.31], [1.1, 10.5, 7.26], [9.89, 9.97, 1.33], [5.35, 8.73, 9.24], [6.92, 8.98, 3.44], [6.02, 2.21, 1.38], [5.68, 6.15, 1.42], [4.0, 3.42, 8.4], [1.65, 5.14, 7.35], [9.61, 2.02, 7.65], [1.13, 6.81, 1.48], [1.82, 5.13, 10.04], [1.62, 9.37, 1.7], [0.26, 0.11, 4.9], [6.48, 8.54, 1.08], [6.83, 2.27, 8.09], [2.79, 0.42, 5.39], [9.79, 4.72, 3.52], [4.38, 10.59, 1.05], [2.62, 2.91, 5.28], [10.29, 9.86, 9.33], [6.97, 4.22, 2.68], [2.83, 1.23, 2.9], [6.88, 4.68, 7.12], [1.59, 2.29, 7.58], [4.84, 3.2, 3.55], [7.56, 0.06, 1.72], [5.47, 0.64, 3.63], [6.94, 6.31, 9.65], [0.28, 1.18, 2.52], [0.09, 2.61, 5.04], [0.07, 7.02, 9.41], [4.5, 8.67, 5.55], [2.92, 6.71, 4.45], [4.63, 8.53, 2.9], [8.21, 1.65, 10.36], [5.65, 6.26, 4.31], [3.99, 10.22, 7.7], [4.17, 6.26, 9.4], [9.05, 7.86, 0.44], [7.67, 2.89, 5.32], [2.24, 0.74, 10.02], [9.17, 4.94, 6.24], [3.37, 5.63, 2.09], [2.05, 8.61, 9.56], [6.48, 10.09, 6.78], [4.22, 5.09, 6.55], [3.25, 3.32, 0.93], [3.42, 7.61, 7.3], [8.01, 6.93, 2.6], [9.27, 9.6, 6.62], [8.01, 7.47, 5.28], [8.81, 2.47, 2.39], [5.85, 3.96, 10.26]], "Ti": [[4.3, 6.68, 5.51], [9.25, 1.12, 1.15], [10.23, 8.74, 7.78], [10.4, 3.01, 3.37], [8.29, 8.85, 1.85], [6.14, 7.26, 2.92], [5.32, 7.35, 10.55], [5.67, 10.04, 2.16], [8.48, 5.19, 2.38], [5.23, 8.69, 7.31], [1.26, 1.36, 5.9], [5.54, 0.93, 7.48]], "Zr": [[7.94, 9.64, 5.13], [3.68, 9.88, 9.93], [1.98, 1.74, 1.14], [2.05, 6.72, 8.62], [0.38, 1.09, 8.82], [5.37, 4.98, 8.42], [0.37, 8.54, 0.18], [5.05, 4.19, 1.67], [2.44, 9.15, 6.17], [7.01, 2.15, 3.48], [2.79, 7.77, 2.59]]}}, "density": {"method": "The volume that VASP's r²SCAN+rVV10 gave after the learned potential's quench.", "known_error": "It was 4% from the measured density (root mean square) in 45 oxide glasses and dense films.", "g_per_cm3": 4.63}, "thermal_conductivity": {"method": "Calculated by the harmonic theory of Allen and Feldman, in r²SCAN+rVV10 without spin, by our plane-wave PAW DFT code. That relaxed the cell's atoms again at its volume, to 0.003 eV/Å, and found its force constants by perturbation theory, at 500 eV and Γ. They were interpolated to 4×4×4 wavevectors, with the long-ranged forces of the Born charges. A mode's diffusivity sums its couplings to the others by the heat flux, and we gave that sum's delta function a Gaussian's standard deviation of 1.2 meV, which is four spacings of the lower half of the modes. The modes have Bose–Einstein statistics, and the structure is frozen at every temperature. Anharmonicity, the long free paths of sound waves, any electrons' heat and a film's interfaces are left out.", "known_error": "It usually reads low, and it failed its check on films. For about 55 bulk oxide glasses at room temperature, it gave a median 0.8 of the measured value, and 0.65 to 1.1 for eight in ten. About a quarter of those were measured as diffusivities, which we multiplied by our own heat capacities. For 19 oxide and nitride films the median was 0.8 too, but that range was 0.5 to 1.6, and it predicted the changes between one laboratory's films no better than assuming none. In–Zn and In–Ga–Zn oxides read 0.45 to 0.75, and no oxide of Hf or Zr could be checked. Other temperatures are nearly unchecked, and the cold values can be much lower still, as Si₃N₄'s was at 100 K.", "at_300_k_w_per_m_k": 0.986, "along_x_y_and_z_at_300_k_w_per_m_k": [0.95, 1.0, 1.0], "by_temperature_w_per_m_k": {"100 K": 0.459, "150 K": 0.658, "200 K": 0.804, "250 K": 0.909, "300 K": 0.986, "400 K": 1.08, "500 K": 1.14, "600 K": 1.17}}, "dielectric_response": {"method": "Perturbation theory in r²SCAN+rVV10 by our DFT code, on a shifted 2×2×2 mesh, with the ions' part from the harmonic modes at Γ. One soft mode can dominate that part in a cell.", "known_error": "These weren't themselves checked against measurements. In 356 oxide cells both constants were a median 2% above those of a method in VASP, whose static constant erred by about 25% against measured oxides. That one was 1.6 to 1.8 times too high for five of nine films with much La or Zr, and only 0.4 to 0.6 of the four highest measured constants, those of Nb₂O₅, SrTa₂O₆, LaLuO₃ and a bismuth borate.", "electronic_dielectric_constant": 4.94, "static_dielectric_constant": 26.3, "mean_born_charges_e": {"Nb": 5.99, "O": -2.56, "Ti": 4.96, "Zr": 5.58}}, "run_times": ["r²SCAN+rVV10 relaxation, perturbation theory with a field and Allen–Feldman sums in our DFT code (97 atoms): 483 s on 16 vCPUs (AMD EPYC)."]}